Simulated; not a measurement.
{"formula": "In4SbTe3", "space_group": "I4/mmm", "property": "plasma frequency and Fermi velocity", "method": {"name": "r²SCAN+rVV10", "program": "The DFT code and BoltzTraP2 26.3.1", "known_error": "In our tests on 28 metals, its plasma frequencies missed the measured ones by 13% in the median and were mostly too high, most of all in the magnets Fe and FeSn, at 1.7 and 2.6 times the measured."}, "notes": ["BoltzTraP2 interpolated the bands from 288 irreducible k-points. The sums over the Fermi surface are at 300 K, without spin–orbit coupling. The plasma frequency is Drude's, unscreened. All electrons are taken to have one mean free path λ, which isn't calculated. Correlations that make electrons heavier are left out."], "values": {"plasma_frequency_eV": 6.13, "rms_fermi_velocity_1e5_m_per_s": 11.5, "resistivity_times_mean_free_path_1e-16_ohm_m2": 15.4, "lowest_plasma_frequency_eV": 5.73, "highest_plasma_frequency_eV": 6.33, "resistivity_times_mean_free_path_along_best_axis_1e-16_ohm_m2": 14.4, "resistivity_times_mean_free_path_along_worst_axis_1e-16_ohm_m2": 17.9}, "structure": {"cell": {"a": 6.142, "c": 12.314}, "sites": [["In", "4c", 0, 0.5, 0], ["In", "4e", 0, 0, 0.2454], ["Sb", "2a", 0, 0, 0], ["Te", "2b", 0, 0, 0.5], ["Te", "4d", 0, 0.5, 0.25]], "relaxed_in": "r²SCAN+rVV10", "starting_structure": "a calculated one from the Materials Project"}, "ground_state": {"method": "r²SCAN+rVV10", "program": "dft", "energy_above_hull_meV_per_atom": 42, "magnetic_order": "none"}, "notes_on_the_results": {"notes": ["The plasma frequency is 6.33 eV in the ab plane and 5.73 along c, with a root mean square of 6.13. On their own k-mesh, these sums have 0.31 states per eV and atom at the Fermi level.", "The resistivity times λ is 14.4 × 10⁻¹⁶ Ω m² in the ab plane and 17.9 along c, with a harmonic mean of 15.4."]}, "run_times": {"this_property": ["r²SCAN+rVV10 single point with band energies (8 atoms, 200 k-points, bands at 46 k-points): 18 s on 4 vCPUs (AMD EPYC).", "r²SCAN+rVV10 single point with band energies, 4 runs (8 atoms, 200 k-points): from 10 s (bands at 100 k-points) to 21 s (bands at 320 k-points) on 16 vCPUs (AMD EPYC), summing to 65 s.", "BoltzTraP2, band interpolation and Boltzmann transport, 3 runs (8 atoms, 4 bands): from 10 s (46 irreducible k-points) to 10 s (288 irreducible k-points) on 4 vCPUs (Intel Xeon), summing to 30 s.", "Together these used 21 vCPU-minutes."]}}